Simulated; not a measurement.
{"formula": "Mg3Ag6In2", "space_group": "C2/m", "property": "orbital make-up of the electronic states", "method": {"name": "r²SCAN, with Löwdin's projections of the states", "program": "our DFT code", "known_error": "In our tests on 61 crystals, our DFT code and VASP agreed within 0.05 eV on a centre and 1 point on a share nine times in ten, but another choice of orbitals often changes a share by 10 to 60% of itself, and typically moves a centre by 0.1 eV, or by 0.3 for an early metal's d and 0.7 for a metal's p."}, "notes": ["Our DFT code projects the states on free atoms' orbitals, made orthogonal by Löwdin's method, and our own script averages over energy, so counts and shares are approximate.", "A shell's centre is the mean energy of the middle 80% of its filled states, over all its element's atoms, and its marks are the means around their 10% and 90% points. Its count includes its share of the bonds, so a formally empty shell has one too.", "Energies are from the Fermi level, and states are counted down to −12 eV, or −17 for In 5s and In 5p. A shell may have gaps between its marks, so its centre is a mean and needn't be a level. Weight in a distant band can pull a mark far out, and the centre too.", "Densities of states are of both spins, and are converged to about 5%, except beside narrow peaks and in dips. Those at the Fermi level are averaged over about 0.1 eV, so beside a steep edge they take in its tail.", "These states are calculated without spin–orbit coupling, which would split In 5p."], "caution": "Some of these results are doubtful; see the notes after them.", "values": {"filled_shells": {"Ag 4d": {"electrons_per_atom": 9.8, "centre_eV": -5.17, "lower_mark_eV": -6.0, "upper_mark_eV": -4.2}, "In 5s": {"electrons_per_atom": 1.5, "centre_eV": -5.79, "lower_mark_eV": -8.0, "upper_mark_eV": -1.5}, "In 5p": {"electrons_per_atom": 3.1, "centre_eV": -2.79, "lower_mark_eV": -6.1, "upper_mark_eV": -0.5}}, "states_at_the_fermi_level_per_eV_per_atom": 0.29, "mean_states_per_eV_per_atom_in_ranges_from_the_fermi_level": {"−1.5 to 0 eV": 0.32, "−0.3 to 0 eV": 0.29, "0 to 0.3 eV": 0.26, "0 to 1.5 eV": 0.23}, "shares_at_the_fermi_level_percent": {"In 5p": 41, "Ag 4d": 7, "In 5s": 4, "the rest": 47}, "states_at_the_fermi_level_per_eV_per_atom_of_its_element": {"Ag 4d": 0.039, "In 5s": 0.072, "In 5p": 0.65}}, "structure": {"cell": {"a": 5.989, "b": 7.753, "c": 9.181, "beta": 98.85}, "sites": [["Mg", "2a", 0, 0, 0], ["Mg", "4i", 0.2077, 0, 0.3379], ["Ag", "4h", 0, 0.2527, 0.5], ["Ag", "8j", 0.1083, 0.2996, 0.8663], ["In", "4i", 0.281, 0, 0.6907]], "relaxed_in": "r²SCAN", "starting_structure": "a calculated one from the Alexandria database"}, "ground_state": {"method": "r²SCAN", "program": "our DFT code", "energy_above_hull_meV_per_atom": 64, "magnetic_order": "none"}, "notes_on_the_results": {"notes": ["Within 1.5 eV of the Fermi level the density of states, per eV and atom and averaged over about 0.1 eV, is highest (0.36) at −1.05 eV. Within 1.5 eV of the Fermi level it is lowest (0.19) at +0.70 eV.", "The rest of the states lies in shells that aren't named, such as most elements' outer s, or in no orbital, as between the atoms. At the Fermi level it is so large that the named shells are a poor description. Most metals' empty p shells aren't projected on, so their neighbours' counts and shares take in part of that weight."]}, "run_times": {"this_property": ["Our DFT code, r²SCAN single point with density of states (11 atoms, 256 k-points, 1,568-point k-mesh for the density of states): 87 s on 16 vCPUs (Intel Xeon)."]}}